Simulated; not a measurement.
{"formula": "CsCl", "space_group": "Pm-3m", "property": "the elastic constants, and the bulk, shear and Young's moduli", "method": {"name": "small strains, starting from the crystal as relaxed in r²SCAN+D4", "program": "our DFT code", "run_in": "r²SCAN+D4", "as_run": ["Our DFT code strained the relaxed crystal, in r²SCAN+D4."], "in_general": "The cell is strained slightly along each independent direction, its atoms are relaxed, and the elastic constants are read from the stresses, in the ground state's own method and magnetic order. The moduli are Hill's means for a dense polycrystal at 0 K. They say how a perfect crystal gives at first, and nothing of when it yields or breaks. Our DFT code, VASP or ABINIT gives the forces and stresses, and our own scripts fit the constants to them. Outside our DFT code they also relax the atoms, and they correct VASP's stress for its cutoff."}, "notes": ["Our DFT code strained the relaxed crystal, in r²SCAN+D4."], "values": {"bulk_modulus_in_GPa": 19, "shear_modulus_in_GPa": 11, "Young's_modulus_in_GPa": 28}, "structure": {"cell": {"a": 4.123}, "sites": [["Cs", "1a", 0, 0, 0], ["Cl", "1b", 0.5, 0.5, 0.5]], "relaxed_in": "r²SCAN+D4", "starting_structure": "a measured one from the Crystallography Open Database"}, "notes_on_the_results": {"notes": ["Elastic constants in GPa (atoms relaxed under strains of about 1%): C₁₁ = 38.1, C₁₂ = 9.6, C₄₄ = 9.8.", "A polycrystal, by Hill's mean: bulk modulus 19.1 GPa, shear modulus 11.4 GPa, Young's modulus 28.5 GPa, Poisson's ratio 0.25.", "A scan of these strained cells with the program dftd4 found no sharp step in D4."]}, "run_times": {"this_calculation": ["Our DFT code, r²SCAN+D4 relaxation in a fixed cell for the elastic constants, 3 runs (2 atoms, 256 k-points, 1 step): 1 to 10 s each on 4 vCPUs, summing to 14 s.", "dftd4, D4 dispersion coefficients under strain (2 atoms): 1 s on 4 vCPUs (AMD EPYC).", "Together these used 60 vCPU-seconds."]}}